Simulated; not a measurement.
{"formula": "Sr2Ag2In", "space_group": "P4/mbm", "property": "orbital make-up of the electronic states", "method": {"name": "r²SCAN, with Löwdin's projections of the states", "program": "our DFT code", "known_error": "In our tests on 61 crystals, our DFT code and VASP agreed within 0.05 eV on a centre and 1 point on a share nine times in ten, but another choice of orbitals often changes a share by 10 to 60% of itself, and typically moves a centre by 0.1 eV, or by 0.3 for an early metal's d and 0.7 for a metal's p."}, "notes": ["Our DFT code projects the states on free atoms' orbitals, made orthogonal by Löwdin's method, and our own script averages over energy, so counts and shares are approximate.", "A shell's centre is the mean energy of the middle 80% of its filled states, over all its element's atoms, and its marks are the means around their 10% and 90% points. Its count includes its share of the bonds, so a formally empty shell has one too.", "Energies are from the Fermi level, and states are counted down to −12 eV, or −17 for In 5s and In 5p. A shell may have gaps between its marks, so its centre is a mean and needn't be a level. Weight in a distant band can pull a mark far out, and the centre too.", "Densities of states are of both spins, and are converged to about 5%, except beside narrow peaks and in dips. Those at the Fermi level are averaged over about 0.1 eV, so beside a steep edge they take in its tail.", "The rest of the states lies in shells that aren't named, such as most elements' outer s, or in no orbital, as between the atoms. Most metals' empty p shells aren't projected on, so their neighbours' counts and shares take in part of that weight.", "The empty d shell of Sr is projected on for the shares, and not for the counts.", "The d shell of Sr is wide enough to take in part of the neighbours' states, so its weight at the Fermi level can be too high.", "These states are calculated without spin–orbit coupling, which would split In 5p."], "caution": "The crystal's structure or ground state is in some doubt; see the notes after the results.", "structure": {"cell": {"a": 8.163, "c": 4.327}, "sites": [["Sr", "4g", 0.1819, 0.6819, 0], ["Ag", "4h", 0.3798, 0.8798, 0.5], ["In", "2b", 0, 0, 0.5]], "relaxed_in": "r²SCAN", "starting_structure": "a calculated one from the Alexandria database"}, "values": {"filled_shells": {"Ag 4d": {"electrons_per_atom": 9.9, "centre_eV": -5.06, "lower_mark_eV": -5.6, "upper_mark_eV": -4.5}, "In 5s": {"electrons_per_atom": 1.7, "centre_eV": -5.07, "lower_mark_eV": -6.3, "upper_mark_eV": -2.1}, "In 5p": {"electrons_per_atom": 2.9, "centre_eV": -1.34, "lower_mark_eV": -3.9, "upper_mark_eV": -0.2}}, "states_at_the_fermi_level_per_eV_per_atom": 0.55, "mean_states_per_eV_per_atom_in_ranges_from_the_fermi_level": {"−1.5 to 0 eV": 0.44, "−0.3 to 0 eV": 0.67, "0 to 0.3 eV": 0.48, "0 to 1.5 eV": 0.55}, "shares_at_the_fermi_level_percent": {"Sr 4d": 40, "In 5p": 36, "Ag 4d": 2, "In 5s": 1, "the rest": 20}, "states_at_the_fermi_level_per_eV_per_atom_of_its_element": {"Sr 4d": 0.55, "Ag 4d": 0.033, "In 5s": 0.035, "In 5p": 0.99}}, "ground_state": {"method": "r²SCAN", "program": "our DFT code", "energy_above_hull_meV_per_atom": 53, "magnetic_order": "none"}, "notes_on_the_results": {"notes": ["Within 1.5 eV of the Fermi level the density of states, per eV and atom and averaged over about 0.1 eV, is highest (0.81) at +0.80 eV. It stays above half of that from −0.47 to +1.33 eV. Within 1.5 eV of the Fermi level it is lowest (0.30) at −0.60 eV.", "The remaining notes are on the crystal's structure and ground state.", "Another structure of this formula, one built by analogy with a form of Li₂Sr₂In, in space group C2/c, lies 52 meV per atom below the crystal."]}, "run_times": {"this_property": ["Our DFT code, r²SCAN single point with density of states, 2 runs (10 atoms, 200 k-points, 960-point k-mesh for the density of states): 34 to 39 s each on 16 vCPUs (Intel Xeon).", "Of these, the runs added for the analysis of the shells (methods run: r²SCAN) used 10 vCPU-minutes.", "Of these, the runs added for the analysis of the Fermi level (methods run: r²SCAN) used 9.1 vCPU-minutes.", "A calculation may also rest on runs that weren't added for it."]}}